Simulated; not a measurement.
{"formula": "PbMo(BO3)2", "space_group": "R-3", "property": "effective masses", "method": {"name": "r²SCAN+U without spin–orbit coupling or phonons, as the bare bands' conductivity masses, averaged over each edge's carriers at 300 K", "program": "The DFT code and BoltzTraP2 26.3.1", "known_error": "We have no test on magnets, whose masses depend strongly on the functional and the U."}, "notes": ["A carrier's mass is the harmonic mean over directions.", "The distance to the next band is the least at one k-point, among the states within 0.1 eV of the edge.", "A density-of-states mass is that of one band with both spins which would hold as many carriers.", "Spin–orbit coupling on its heavy atoms can change the masses markedly.", "The moments are held in their order, which a real crystal may have lost at 300 K. Another order, even of nearly the same energy, can halve or double a heavy mass.", "Values are capped at 50 mₑ. A heavier mass is only rough, and the interpolation's noise can make it far too light.", "These masses can depend strongly on the U, and with the same U two codes differed by a quarter in one of our tests. Real carriers in such a crystal may hop as small polarons, which are left out.", "Coordinates of k are in the reciprocal axes of the conventional cell.", "The remaining notes are on the crystal's structure and ground state.", "The gap in r²SCAN+U may be too narrow, but a U on Mo or W can also open a gap in a crystal that is really a metal.", "r²SCAN+U can choose the wrong magnetic order, or give one to a crystal that really has none."], "caution": "Some of these results are doubtful; see the notes after them.", "values": {"electron_mass_mₑ": 2.9, "electron_masses_by_direction_mₑ": {"in the ab plane": 1.9, "along c": "over 50"}, "electron_density_of_states_mass_mₑ": 3.0, "effective_density_of_conduction_states_at_300_K_per_cm3": 1.3e+20, "conduction_bottom_at": "Γ", "distance_to_the_next_conduction_band_of_its_spin_eV": 3.11, "distance_to_the_conduction_bottom_of_the_other_spin_eV": 1.19, "hole_mass_mₑ": 1.8, "hole_masses_by_direction_mₑ": {"in the ab plane": 1.4, "along c": 5.9}, "hole_density_of_states_mass_mₑ": 4.3, "effective_density_of_valence_states_at_300_K_per_cm3": 2.3e+20, "valence_top_at": "near k = (0.69, −0.39, 0.39)", "distance_to_the_next_valence_band_of_its_spin_eV": 0.19, "distance_to_the_valence_top_of_the_other_spin_eV": 1.0}, "structure": {"cell": {"a": 4.961, "c": 16.824}, "sites": [["Pb", "3a", 0, 0, 0], ["Mo", "3b", 0, 0, 0.5], ["B", "6c", 0, 0, 0.2359], ["O", "18f", 0.0338, 0.419, 0.9046]], "relaxed_in": "r²SCAN+U (U = 2.7 eV on Mo)", "starting_structure": "a calculated one from the Alexandria database"}, "ground_state": {"method": "r²SCAN+U", "program": "dft", "energy_above_hull_meV_per_atom": 42, "magnetic_order": "ferromagnetic", "kind_of_order_is_decided_in_this_method": false}, "notes_on_the_results": {"notes": ["Electrons, whose edge lies at Γ: 1.95 mₑ in the ab plane and 79 along c, with a harmonic mean of 2.89. Their density-of-states mass, that of one band with both spins which would hold as many carriers as all their valleys do, is 3.01 mₑ. At the edge's own wavevector, the next band of its spin lies 4.04 eV higher. Among the states within 0.1 eV of the edge, that vertical distance falls to about 3.11 eV. The other spin's edge lies about 1.19 eV higher.", "HSE06 puts the conduction bottom at zone-boundary point k = (0, 0, 1.5), so the electrons' masses may differ from these.", "The remaining notes are on the crystal's structure and ground state.", "The magnetic order is undecided, since the lowest states are too close to rank with confidence.", "The gap depends on the order: in r²SCAN+U and on the same k-points, another state, with opposed spins and no net moment, has a gap that is 0.20 eV wider."]}, "run_times": {"this_property": ["r²SCAN+U single point with band energies, 6 runs (10 atoms, 400 k-points, spin-polarised): from 8 s (bands at 1 k-point) to 28 s (bands at 306 k-points) on 16 vCPUs (Intel Xeon), summing to 2.2 min.", "BoltzTraP2, band interpolation and Boltzmann transport (10 atoms, 3 bands, 617 irreducible k-points): 9 s on 4 vCPUs (Intel Xeon).", "Together these used 36 vCPU-minutes."]}}